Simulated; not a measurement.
{"formula": "CaMg14NiO16", "space_group": "Pmmm", "property": "magnetic ground state among collinear orders", "method": {"name": "r²SCAN+U (U = 2.4 eV on Ni)", "program": "dft", "known_error": "On oxides and halides with a U in our tests, it told rightly whether a magnet has a net moment or is an antiferromagnet in 158 of 184, missed measured ordered moments by 0.3 μB on average, and gave an order to 10 of 11 that really have none. Its competing phases and elements may have used any of our builds. Put on one zero, their energies agreed within 0.13 meV per atom in nine of ten, but about one magnetic run in fifty ended in another state."}, "notes": ["The moments are spins alone, and a site's is that within a sphere whose radius is about 0.4 of its atom's shortest bond.", "A label such as O5 counts that element's sites, in the structure's order.", "In our tests on oxides of divalent Mn or Ni, the gap in r²SCAN with a U was mostly too narrow, by up to 1.8 eV."], "caution": "Some of these results are doubtful; see the notes after them.", "values": {"magnetic_order": "antiferromagnetic", "kind_of_order_is_decided_in_this_method": true, "net_moment_μB_per_formula_unit": 0.0, "site_moments_μB": {"Ni": [1.66, -1.66], "O5": [0.04, -0.04], "O8": [0.04, -0.04]}, "list_of_orders": [{"order": "the ground state's order (spins opposed in all of the Ni–Ni pairs at 4.27 Å and half at 8.49 Å)", "energy_meV_per_magnetic_atom": -48}, {"order": "spins opposed in all of the Ni–Ni pairs at 4.27 Å and all at 8.49 Å", "energy_meV_per_magnetic_atom": -48}, {"order": "spins opposed in all of the Ni–Ni pairs at 4.27 Å and none at 8.49 Å", "energy_meV_per_magnetic_atom": -47}, {"order": "spins opposed in none of the Ni–Ni pairs at 4.27 Å and all at 8.49 Å", "energy_meV_per_magnetic_atom": -0.6}, {"order": "parallel spins", "energy_meV_per_magnetic_atom": 0}]}, "structure": {"cell": {"a": 4.269, "b": 8.483, "c": 8.49}, "sites": [["Ca", "1a", 0, 0, 0], ["Mg", "1c", 0, 0, 0.5], ["Mg", "1g", 0, 0.5, 0.5], ["Mg", "2o", 0.5, 0.2567, 0], ["Mg", "2p", 0.5, 0.251, 0.5], ["Mg", "2s", 0.5, 0, 0.2556], ["Mg", "2t", 0.5, 0.5, 0.2494], ["Mg", "4u", 0, 0.2538, 0.2529], ["Ni", "1e", 0, 0.5, 0], ["O", "1b", 0.5, 0, 0], ["O", "1d", 0.5, 0, 0.5], ["O", "1f", 0.5, 0.5, 0], ["O", "1h", 0.5, 0.5, 0.5], ["O", "2m", 0, 0.2627, 0], ["O", "2n", 0, 0.2528, 0.5], ["O", "2q", 0, 0, 0.2637], ["O", "2r", 0, 0.5, 0.2537], ["O", "4v", 0.5, 0.2504, 0.2496]], "relaxed_in": "r²SCAN+U (U = 2.4 eV on Ni)", "starting_structure": "a calculated one from the Materials Project"}, "ground_state": {"method": "r²SCAN+U", "program": "dft", "energy_above_hull_meV_per_atom": 37}, "notes_on_the_results": {"notes": ["By their coarse meshes of k-points, the list's energies can be several meV off.", "Spins are opposed in all of the Ni–Ni pairs at 4.27 Å. The spins form alternating (110) layers, 3.8 Å apart. The pairs that O bridges at over 140° are Ni–O–Ni at 4.27 Å (180°), all opposed.", "This is the lowest state found from nine collinear starts. The list's distances and energies, per Ni, are from rougher runs with fewer k-points, on the structure relaxed from parallel spins. With the full k-points, and relaxed only where that promised a gain, this state lies 48 meV per Ni below parallel spins. Relaxing this order promised next to no gain, so its structure is the one to which the parallel start relaxed. The list leaves out further states, from −0.6 up."]}}